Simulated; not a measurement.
{"formula": "TiV14W", "space_group": "Cmmm", "property": "orbital make-up of the electronic states", "method": {"name": "r²SCAN, with Löwdin's projections of the states", "program": "our DFT code", "known_error": "In our tests on 61 crystals, our DFT code and VASP agreed within 0.05 eV on a centre and 1 point on a share nine times in ten, but another choice of orbitals often changes a share by 10 to 60% of itself, and typically moves a centre by 0.1 eV, or by 0.3 for an early metal's d and 0.7 for a metal's p."}, "notes": ["Our DFT code projects the states on free atoms' orbitals, made orthogonal by Löwdin's method, and our own script averages over energy, so counts and shares are approximate.", "A shell's centre is the mean energy of the middle 80% of its filled states, over all its element's atoms, and its marks are the means around their 10% and 90% points. Its count includes its share of the bonds, so a formally empty shell has one too.", "Energies are from the Fermi level, and states are counted down to −17 eV. A shell may have gaps between its marks, so its centre is a mean and needn't be a level. Weight in a distant band can pull a mark far out, and the centre too.", "Densities of states are of both spins, and are converged to about 5%, except beside narrow peaks and in dips. Those at the Fermi level are averaged over about 0.1 eV, so beside a steep edge they take in its tail.", "The rest of the states lies in shells that aren't named, such as most elements' outer s, or in no orbital, as between the atoms. Most metals' empty p shells aren't projected on, so their neighbours' counts and shares take in part of that weight.", "These states are calculated without spin–orbit coupling, which would split W 5d.", "The remaining notes are on the crystal's structure and ground state.", "r²SCAN can give a metal moments that are too large, or that the real one lacks, and can choose the wrong order."], "caution": "The crystal's structure or ground state is in some doubt; see the notes after the results.", "values": {"filled_shells": {"Ti 3d": {"electrons_per_atom": 3.0, "centre_eV": -1.51, "lower_mark_eV": -3.2, "upper_mark_eV": -0.3}, "V 3d": {"electrons_per_atom": 4.0, "centre_eV": -1.36, "lower_mark_eV": -2.9, "upper_mark_eV": -0.3}, "W 5d": {"electrons_per_atom": 5.2, "centre_eV": -2.14, "lower_mark_eV": -3.4, "upper_mark_eV": -0.7}}, "states_at_the_fermi_level_per_eV_per_atom": 1.38, "mean_states_per_eV_per_atom_in_ranges_from_the_fermi_level": {"−1.5 to 0 eV": 1.73, "−0.3 to 0 eV": 1.68, "0 to 0.3 eV": 1.23, "0 to 1.5 eV": 0.75}, "shares_at_the_fermi_level_percent": {"V 3d": 79, "Ti 3d": 5, "W 5d": 2, "the rest": 14}, "states_at_the_fermi_level_per_eV_per_atom_of_its_element": {"Ti 3d": 1.0, "V 3d": 1.25, "W 5d": 0.47}}, "structure": {"cell": {"a": 6.03, "b": 8.594, "c": 8.465}, "sites": [["Ti", "2a", 0, 0, 0], ["V", "2c", 0.5, 0, 0.5], ["V", "2d", 0, 0, 0.5], ["V", "4e", 0.25, 0.25, 0], ["V", "4f", 0.25, 0.25, 0.5], ["V", "8n", 0, 0.2457, 0.2552], ["V", "8o", 0.2552, 0, 0.2603], ["W", "2b", 0.5, 0, 0]], "relaxed_in": "r²SCAN", "starting_structure": "a calculated one from the Alexandria database"}, "ground_state": {"method": "r²SCAN", "program": "our DFT code", "energy_above_hull_meV_per_atom": 27, "magnetic_order": "ferrimagnetic", "kind_of_order_is_decided_in_this_method": false}, "notes_on_the_results": {"notes": ["Within 1.5 eV of the Fermi level the density of states, per eV and atom and averaged over about 0.1 eV, is highest (1.87) at −0.30 eV. It stays above half of that from −1.63 to +0.47 eV, which reaches beyond those 1.5 eV. Within 1.5 eV of the Fermi level it is lowest (0.41) at +0.90 eV.", "The remaining notes are on the crystal's structure and ground state.", "The magnetic order is undecided, since the lowest states are too close to rank with confidence."]}, "run_times": {"this_property": ["Our DFT code, r²SCAN single point with density of states (16 atoms, 245 k-points, 1,352-point k-mesh for the density of states, spin-polarised): 2.4 min on 16 vCPUs (AMD EPYC)."]}}